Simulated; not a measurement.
{"formula": "RhPTe", "space_group": "P2_1/c", "property": "effective masses", "method": {"name": "r²SCAN without spin–orbit coupling or phonons, as the bare bands' conductivity masses, averaged over each edge's carriers at 300 K", "program": "The DFT code and BoltzTraP2 26.3.1", "known_error": "We have no test on the edges of a gap that may lie between d levels, whose masses depend strongly on the functional."}, "notes": ["A carrier's mass is the harmonic mean over directions.", "The distance to the next band is the least at one k-point, among the states within 0.1 eV of the edge.", "Spin–orbit coupling on its heavy atoms can change the masses markedly.", "Coordinates of k are in the reciprocal axes of the conventional cell."], "caution": "Some of these results are doubtful; see the notes after them.", "values": {"electron_mass_mₑ": 0.62, "electron_masses_by_direction_mₑ": {"along b": 0.47, "at 5° from a": 0.63, "at 5° from the normal to the ab plane": 0.9}, "electron_density_of_states_mass_mₑ": 1.3, "effective_density_of_conduction_states_at_300_K_per_cm3": 3.8e+19, "conduction_bottom_at": "near k = (0.45, 0.44, −0.54)", "distance_to_the_next_conduction_band_eV": 0.0, "hole_mass_mₑ": 0.33, "hole_masses_by_direction_mₑ": {"at 11° from [10−1]": 0.2, "at 11° from [101]": 0.33, "along b": 0.9}, "hole_density_of_states_mass_mₑ": 0.6, "effective_density_of_valence_states_at_300_K_per_cm3": 1.2e+19, "valence_top_at": "near k = (0.38, 0, −0.39)", "distance_to_the_next_valence_band_eV": 0.69}, "structure": {"cell": {"a": 6.308, "b": 6.069, "c": 6.237, "beta": 104.4}, "sites": [["Rh", "4e", 0.2228, 0.0226, 0.2405], ["P", "4e", 0.131, 0.1261, 0.8627], ["Te", "4e", 0.3418, 0.6222, 0.1581]], "relaxed_in": "r²SCAN", "starting_structure": "a calculated one from the Alexandria database"}, "ground_state": {"method": "r²SCAN", "program": "dft", "energy_above_hull_meV_per_atom": 16, "magnetic_order": "none"}, "notes_on_the_results": {"notes": ["The gap of these bands, 0.16 eV, is well under HSE06's with spin–orbit coupling, 0.49, but HSE06 can overstate the gaps of such compounds, so either may be the nearer.", "The remaining notes are on the crystal's structure and ground state.", "The crystal lies 16 meV per atom above another structure of this formula, one from Alexandria in space group Pbca.", "In r²SCAN, a gap as narrow as this crystal's is often half the real one, or less."]}, "run_times": {"this_property": ["r²SCAN single point with band energies, 6 runs (12 atoms, 96 k-points): from 5 s (bands at 66 k-points) to 22 s (bands at 320 k-points) on 16 vCPUs, summing to 76 s.", "r²SCAN single point with band energies (12 atoms, 96 k-points, bands at 2 k-points): 19 s on 4 vCPUs (Intel Xeon).", "BoltzTraP2, band interpolation and Boltzmann transport (12 atoms, 4 bands, 617 irreducible k-points): 30 s on 4 vCPUs (AMD EPYC).", "Together these used 24 vCPU-minutes."]}}